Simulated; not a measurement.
{"formula": "Mg3Ag2Al7", "space_group": "R-3m", "property": "optical response and colour of a metal", "method": {"name": "r²SCAN", "program": "dft", "known_error": "In our tests on 21 metals, its reflectance near 633 nm missed the measured one by 4 percentage points in the median, but by 19 to 28 in copper, TiN and AuAl₂, and in an earlier test by 38 in VN."}, "notes": ["The spectrum is that of independent particles, without local fields or spin–orbit coupling. The free electrons' damping isn't calculated, but taken as 0.1 eV. The transitions between bands are smeared by 0.1 eV, and their lifetimes, which would smooth peaks and dips, are left out.", "A reflectance is a flat surface's at normal incidence, and the colour is that of its mirror reflection in daylight. They and ε are means over polarisations. The film is free-standing and has that mean ε, and the sunlight is AM1.5G. The sphere is far smaller than the wavelength, and a value for a range is a mean over photon energy.", "The lowest plasmon is taken as the first energy at which ε₁ rises through zero with an ε₂ under 2, or under 5 if that zero is sharp. The strongest peak of energy loss can lie far higher. Over 8 eV ε₁ often grazes zero, so the plasmon can be many eV wide, and another zero could have counted. Its energy hasn't been tested against measurement."], "structure": {"cell": {"a": 5.424, "c": 25.876}, "sites": [["Mg", "3a", 0, 0, 0], ["Mg", "6c", 0, 0, 0.143], ["Ag", "6c", 0, 0, 0.3346], ["Al", "3b", 0, 0, 0.5], ["Al", "18h", 0.164, 0.836, 0.2485]], "relaxed_in": "r²SCAN", "starting_structure": "a calculated one from the Alexandria database"}, "values": {"unscreened_plasma_energy_of_free_electrons_eV": 6.05, "least_unscreened_plasma_energy_over_polarisations_eV": 3.86, "polarisation_of_plasmon_and_onset": "across c", "lowest_plasmon_eV": 13.34, "interband_onset_eV": null, "reflectance_percent": {"450 nm": 80, "550 nm": 79, "633 nm": 77, "650 nm": 77}, "permittivity_at_633_nm": {"ε1": -25, "ε2": 34}, "interband_ε2": {"0.5 eV": 125, "0.75 eV": 79, "1 eV": 54, "1.25 eV": 48, "1.5 eV": 51, "2 eV": 32, "3 eV": 11, "5 eV": 2.3}, "plasmonic_quality_−ε1/ε2_at_633_nm": 0.75, "colour_CIELAB": {"L*": 91, "a*": -1, "b*": -1, "C*": 1}, "sunlight_absorbed_by_an_opaque_piece_percent": 22, "daylight_through_a_10_nm_film_percent": 11, "width_of_hyperbolic_range_eV": 0.0, "absorption_of_a_small_sphere_in_water_um2_per_um3": {"400 to 700 nm": 6.6, "700 to 1350 nm": 2.3}, "mean_interband_ε2_from_800_to_2500_nm": 65}, "ground_state": {"method": "r²SCAN", "program": "dft", "energy_above_hull_meV_per_atom": 83, "magnetic_order": "none"}, "notes_on_the_results": {"notes": ["The free electrons' plasma energy is 6.05 eV (6.9 across c and 3.9 along c). The plasmon is given for light polarised across c, where the crystal conducts best. With the transitions between bands, the lowest plasmon lies at 13.34 eV, where that polarisation's ε₁ rises through zero and ε₂, with the free electrons' part, is 0.47.", "For light polarised across c, the ε₂ of the transitions between bands is already over 1 at 0.3 eV, the lowest energy that is looked at, so no onset is given. A clear window, in which it stays under 1 just above the plasmon, is looked for only where the plasmon lies under 5 eV.", "At 633 nm, depending on the polarisation, it reflects 80% across c and 71% along c, a contrast of 9 points.", "The absorption of a small sphere of it in water has no strong, clear peak between 0.5 and 5 eV, but rises to 112 μm² per μm³ by 5 eV. The sphere's plasmon needs ε₁ near −3.5 and a small ε₂.", "From 0.81 eV to 1.38 eV, ε₁ is negative for one polarisation and positive for another. But to count as hyperbolic it has to be larger in size than ε₂ in both, and no such range is 0.05 eV wide. Within that stretch it comes nearest at 0.96 eV, where ε is −63 + 56i across c and 10 + 65i along c."]}, "run_times": {"this_property": ["r²SCAN single point with independent-particle optics (12 atoms, 256 k-points, 113 bands, k·p interpolation between the k-points): 86 s on 4 vCPUs (AMD EPYC)."]}}